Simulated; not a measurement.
{"series": "Responses to fields and strains: ZrO2 with 2n Y on cation sites and n anion vacancies, in a cell of 32 formula units, as a (111) film at 0% strain", "what_changes": "the number n", "about": "These values are gathered from the members' own records, and the series may have further members that aren't given here. A pair of members is compared in the methods that have both. The methods disagree on it if two put it in opposite orders, each by more than any stated margin, and it's otherwise too close to tell if one is within that margin. Signs are counted likewise. A percentage is null where the mean size is within the margin. Agreement between methods doesn't show that they're right.", "quantities": [{"quantity": "the polar phase's static permittivity normal to the film", "methods_and_checks": ["DFT, for one domain at 0 K, from structures that the learned potential PET-MAD proposed. Each functional has its own relaxations. Against measurements, the static permittivity of stress-free cells in r²SCAN+rVV10 had errors of −31 to +145% (8 values) in HfO2 and its alloys and −11 to +27% (6 values) in ZrO2 and its alloys."], "members": [{"member": "n = 0 (Zr32O64)", "r²SCAN+rVV10": 25.1, "r²SCAN": 25.9, "PBEsol": 26.4, "LDA": 24.6}, {"member": "n = 1 (Zr30Y2O63)", "r²SCAN+rVV10": 25.1, "r²SCAN": 25.8, "PBEsol": 26.4, "LDA": 25.0}, {"member": "n = 2 (Zr28Y4O62)", "note": "Its own record lists a doubt. Of two searches for the stress-free polar phase, before any neutral vacancy was added, the less distorted cell was kept, which lay 15% of the way to another phase or variant. The other, at 28%, was 20 meV per formula unit lower in r²SCAN+rVV10.", "r²SCAN+rVV10": 24.9, "r²SCAN": 25.3, "PBEsol": 26.0, "LDA": 26.9}], "agreement": {"margin": 0.2, "all methods": {"on_each_member's_sign": {"agree": 3, "disagree": 0}, "on_each_pair's_order": {"agree": 0, "disagree": 2, "too_close_to_tell": 1}}, "r²SCAN against r²SCAN+rVV10": {"on_each_member's_sign": {"agree": 3, "disagree": 0}, "on_each_pair's_order": {"agree": 0, "disagree": 0, "too_close_to_tell": 3}, "mean_difference": 0.633, "mean_absolute_difference_as_percent_of_the_mean_size": 2.5, "mean_absolute_difference_in_changes_between_members_as_percent_of_their_mean_size": null}, "PBEsol against r²SCAN+rVV10": {"on_each_member's_sign": {"agree": 3, "disagree": 0}, "on_each_pair's_order": {"agree": 0, "disagree": 0, "too_close_to_tell": 3}, "mean_difference": 1.23, "mean_absolute_difference_as_percent_of_the_mean_size": 4.9, "mean_absolute_difference_in_changes_between_members_as_percent_of_their_mean_size": null}, "LDA against r²SCAN+rVV10": {"on_each_member's_sign": {"agree": 3, "disagree": 0}, "on_each_pair's_order": {"agree": 0, "disagree": 0, "too_close_to_tell": 3}, "mean_difference": 0.467, "mean_absolute_difference_as_percent_of_the_mean_size": 3.5, "mean_absolute_difference_in_changes_between_members_as_percent_of_their_mean_size": null}}}, {"quantity": "the polar phase's e33, in C/m²", "methods_and_checks": ["DFT, for one domain at 0 K, from structures that the learned potential PET-MAD proposed. Each functional has its own relaxations. Signs are for an axis along the polarisation, as counted from the fluorite structure. This quantity wasn't checked against measurements in HfO2 or ZrO2."], "members": [{"member": "n = 0 (Zr32O64)", "r²SCAN+rVV10": -1.67, "r²SCAN": -1.49, "PBEsol": -1.57, "LDA": -1.78}, {"member": "n = 1 (Zr30Y2O63)", "r²SCAN+rVV10": -1.44, "r²SCAN": -1.23, "PBEsol": -1.32, "LDA": -1.55}, {"member": "n = 2 (Zr28Y4O62)", "note": "Its own record lists a doubt. Of two searches for the stress-free polar phase, before any neutral vacancy was added, the less distorted cell was kept, which lay 15% of the way to another phase or variant. The other, at 28%, was 20 meV per formula unit lower in r²SCAN+rVV10.", "r²SCAN": -0.74, "PBEsol": -0.87, "LDA": -0.79}]}, {"quantity": "the polar phase's d33 with its plane clamped, in pm/V", "methods_and_checks": ["DFT, for one domain at 0 K, from structures that the learned potential PET-MAD proposed. Each functional has its own relaxations. Signs are for an axis along the polarisation, as counted from the fluorite structure. This quantity wasn't checked against measurements in HfO2 or ZrO2."], "members": [{"member": "n = 0 (Zr32O64)", "r²SCAN+rVV10": -2.36, "r²SCAN": -2.54, "PBEsol": -2.19, "LDA": -1.89}, {"member": "n = 1 (Zr30Y2O63)", "r²SCAN+rVV10": -1.83, "r²SCAN": -1.89, "PBEsol": -1.57, "LDA": -1.18}, {"member": "n = 2 (Zr28Y4O62)", "note": "Its own record lists a doubt. Of two searches for the stress-free polar phase, before any neutral vacancy was added, the less distorted cell was kept, which lay 15% of the way to another phase or variant. The other, at 28%, was 20 meV per formula unit lower in r²SCAN+rVV10.", "r²SCAN": -0.57, "PBEsol": -0.42, "LDA": 0.86}]}, {"quantity": "the tetragonal phase's static permittivity normal to the film, with its fourfold axis at about 55° to the film's normal", "methods_and_checks": ["DFT, for one domain at 0 K, from structures that the learned potential PET-MAD proposed. Each functional has its own relaxations. Against measurements, the static permittivity of stress-free cells in r²SCAN+rVV10 had errors of −31 to +145% (8 values) in HfO2 and its alloys and −11 to +27% (6 values) in ZrO2 and its alloys."], "members": [{"member": "n = 0 (Zr32O64)", "r²SCAN+rVV10": 50.9, "r²SCAN": 59.2, "PBEsol": 53.3, "LDA": 40.9}, {"member": "n = 1 (Zr30Y2O63)", "r²SCAN+rVV10": 39.6, "r²SCAN": 43.2, "PBEsol": 41.2, "LDA": 34.5}, {"member": "n = 2 (Zr28Y4O62)", "note": "In r²SCAN+rVV10, r²SCAN and PBEsol the tetragonal cell has distorted with the cell's own period, and only 57 to 76% of the Hf and Zr that could have eight bonds keep them. That can halve its permittivity.", "r²SCAN+rVV10": 29.5, "r²SCAN": 30.2, "PBEsol": 31.6, "LDA": 29.8}], "agreement": {"margin": 0.4, "all methods": {"on_each_member's_sign": {"agree": 3, "disagree": 0}, "on_each_pair's_order": {"agree": 3, "disagree": 0}}, "r²SCAN against r²SCAN+rVV10": {"on_each_member's_sign": {"agree": 3, "disagree": 0}, "on_each_pair's_order": {"agree": 3, "disagree": 0}, "mean_difference": 4.2, "mean_absolute_difference_as_percent_of_the_mean_size": 10.5, "mean_absolute_difference_in_changes_between_members_as_percent_of_their_mean_size": 35.5}, "PBEsol against r²SCAN+rVV10": {"on_each_member's_sign": {"agree": 3, "disagree": 0}, "on_each_pair's_order": {"agree": 3, "disagree": 0}, "mean_difference": 2.03, "mean_absolute_difference_as_percent_of_the_mean_size": 5.1, "mean_absolute_difference_in_changes_between_members_as_percent_of_their_mean_size": 3.7}, "LDA against r²SCAN+rVV10": {"on_each_member's_sign": {"agree": 3, "disagree": 0}, "on_each_pair's_order": {"agree": 3, "disagree": 0}, "mean_difference": -4.93, "mean_absolute_difference_as_percent_of_the_mean_size": 12.8, "mean_absolute_difference_in_changes_between_members_as_percent_of_their_mean_size": 48.1}}}]}